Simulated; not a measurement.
{"formula": "Ac2ZrN2S2", "space_group": "I4/mmm", "property": "electric field gradients and quadrupole couplings", "method": {"name": "r²SCAN", "program": "dft", "known_error": "In our tests on 74 crystals, 83 quadrupole couplings of various elements lay typically 10% from the measured ones, and within 25% four times in five, though small ones can be far off."}, "notes": ["The gradients are for atoms at rest. Vzz is the tensor's principal value of largest size. A coupling is the size of eQVzz/h, for the isotope's tabulated quadrupole moment Q (Stone, IAEA, INDC(NDS)-0833, 2021).", "We haven't compared a gradient at Ac with measurement, so the known error doesn't cover it.", "The values leave out spin–orbit coupling.", "The remaining notes are on the crystal's structure and ground state.", "The gap in r²SCAN is typically 20 to 30% too narrow, by our tests."], "values": {"sites": {"Ac": {"Vzz_1e21_V_per_m2": -1.2, "asymmetry": 0.0}, "Zr": {"Vzz_1e21_V_per_m2": 24.9, "asymmetry": 0.0, "isotope": "91Zr", "quadrupole_coupling_size_MHz": 106, "highest_NQR_line_MHz": 31.8}, "N": {"Vzz_1e21_V_per_m2": -3.91, "asymmetry": 0.58, "Vzz_axis": "at right angles to c (towards a neighbouring Zr)", "isotope": "14N", "quadrupole_coupling_size_MHz": 1.93, "highest_NQR_line_MHz": 1.73}, "S": {"Vzz_1e21_V_per_m2": 0.66, "asymmetry": 0.0, "isotope": "33S", "quadrupole_coupling_size_MHz": 1.1, "highest_NQR_line_MHz": 0.551}}}, "structure": {"cell": {"a": 4.342, "c": 15.209}, "sites": [["Ac", "4e", 0, 0, 0.3798], ["Zr", "2a", 0, 0, 0], ["N", "4c", 0, 0.5, 0], ["S", "4e", 0, 0, 0.1748]], "relaxed_in": "r²SCAN", "starting_structure": "a calculated one from the Alexandria database"}, "ground_state": {"method": "r²SCAN", "program": "dft", "energy_above_hull_meV_per_atom": 0, "magnetic_order": "none"}, "notes_on_the_results": {"notes": ["By Löwdin's projections, N's p orbital along the axis of Vzz holds 1.47 electrons, and the two across it 1.35 each on average. These counts move charge from anions to cations, so they compare only between sites with like neighbours, and to about 0.03 electron. In our tests an imbalance of under 0.2 electron followed the gradient poorly."]}, "run_times": {"this_property": ["r²SCAN single point with electric field gradients (7 atoms, 288 k-points): 12 s on 4 vCPUs (Intel Xeon).", "r²SCAN single point (7 atoms, 288 k-points): 17 s on 4 vCPUs (Intel Xeon).", "Together these used 1.9 vCPU-minutes."]}}